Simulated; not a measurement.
{"formula": "K3Gd(PO4)2", "space_group": "P2_1/m", "property": "Bader charges", "method": {"name": "r²SCAN, with Bader's analysis of the density", "program": "our DFT code", "known_error": "In our tests on over 100 crystals, our DFT code's and VASP's mean charges of an element differed by 0.01 e in the median, and by about 0.3 e at most, in perchlorates, where our DFT code's match a calculation with all the electrons."}, "notes": ["A Bader charge is not an oxidation state: in a salt it's usually smaller, and in an alloy it also counts how the atoms share the space.", "Our own script averages the atoms' charges, and gives any maximum of the density on a bond between two like atoms of a non-metal or metalloid to those atoms.", "The remaining notes are on the crystal's structure and ground state.", "The gap in r²SCAN is typically 20 to 30% too narrow, by our tests.", "r²SCAN can choose the wrong magnetic order, or give one to a crystal that really has none."], "caution": "The crystal's structure or ground state is in some doubt; see the notes after the results.", "values": {"mean_charges_e": {"K": 0.87, "Gd": 2.28, "P": 3.85, "O": -1.57}, "mean_basin_volumes_Å3": {"K": 18.0, "Gd": 14.3, "P": 2.8, "O": 15.4}}, "structure": {"cell": {"a": 7.394, "b": 5.634, "c": 9.44, "beta": 90.82}, "sites": [["K", "2e", 0.0059, 0.25, 0.1906], ["K", "2e", 0.299, 0.25, 0.918], ["K", "2e", 0.8642, 0.25, 0.5908], ["Gd", "2e", 0.5064, 0.25, 0.2904], ["P", "2e", 0.3104, 0.25, 0.5734], ["P", "2e", 0.7321, 0.25, 0.9116], ["O", "2e", 0.2164, 0.25, 0.4258], ["O", "2e", 0.515, 0.25, 0.546], ["O", "2e", 0.6744, 0.25, 0.0684], ["O", "2e", 0.9374, 0.25, 0.8984], ["O", "4f", 0.2562, 0.0264, 0.6578], ["O", "4f", 0.3471, 0.5266, 0.1627]], "relaxed_in": "r²SCAN", "starting_structure": "a measured one from the Crystallography Open Database"}, "ground_state": {"method": "r²SCAN", "program": "our DFT code", "energy_above_hull_meV_per_atom": 0, "magnetic_order": "ferromagnetic", "kind_of_order_is_decided_in_this_method": false}, "notes_on_the_results": {"notes": ["The remaining notes are on the crystal's structure and ground state.", "The magnetic order is undecided, since the lowest states are too close to rank with confidence."]}, "run_times": {"this_property": ["Our DFT code, r²SCAN single point with Bader charges (28 atoms, 96 k-points, spin-polarised): 59 s on 16 vCPUs (AMD EPYC)."]}}